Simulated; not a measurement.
{"formula": "Co2SbAs", "space_group": "Pmmn", "property": "plasma frequency and Fermi velocity", "method": {"name": "r²SCAN", "program": "The DFT code and BoltzTraP2 26.3.1", "known_error": "In our tests on 28 metals, its plasma frequencies missed the measured ones by 13% in the median and were mostly too high, most of all in the magnets Fe and FeSn, at 1.7 and 2.6 times the measured."}, "notes": ["BoltzTraP2 interpolated the bands from 4884 irreducible k-points. The sums over the Fermi surface are at 300 K, without spin–orbit coupling, averaged over magnetic domains. The plasma frequency is Drude's, unscreened. All electrons are taken to have one mean free path λ, which isn't calculated. Correlations that make electrons heavier are left out.", "These are the figures of the magnetic order that is given, and can change much with that order.", "The remaining notes are on the crystal's structure and ground state.", "r²SCAN puts the magnetic metals Cr, Fe and Co too low in energy beside many of their compounds, so one that has been made can seem unstable, most of all where that element is among its competing phases."], "caution": "The crystal's structure or ground state is in some doubt; see the notes after the results.", "structure": {"origin_choice": 2, "cell": {"a": 3.708, "b": 5.106, "c": 6.367}, "sites": [["Co", "4e", 0.25, 0.0055, 0.2238], ["Sb", "2a", 0.25, 0.25, 0.5844], ["As", "2b", 0.25, 0.75, 0.9148]], "relaxed_in": "r²SCAN", "starting_structure": "a calculated one from the Open Quantum Materials Database"}, "values": {"plasma_frequency_eV": 3.32, "rms_fermi_velocity_1e5_m_per_s": 3.56, "resistivity_times_mean_free_path_1e-16_ohm_m2": 17.1, "lowest_plasma_frequency_eV": 3.22, "highest_plasma_frequency_eV": 3.48, "resistivity_times_mean_free_path_along_best_axis_1e-16_ohm_m2": 16.3, "resistivity_times_mean_free_path_along_worst_axis_1e-16_ohm_m2": 17.8}, "ground_state": {"method": "r²SCAN", "program": "dft", "energy_above_hull_meV_per_atom": 64, "magnetic_order": "antiferromagnetic"}, "notes_on_the_results": {"notes": ["The plasma frequency is 3.48 eV along b, 3.26 along c and 3.22 along a, with a root mean square of 3.32. On their own k-mesh, these sums have 0.50 states per eV and atom at the Fermi level.", "The resistivity times λ is 16.3 × 10⁻¹⁶ Ω m² along b, 17.1 along c and 17.8 along a, with a harmonic mean of 17.1.", "The remaining notes are on the crystal's structure and ground state.", "Learned potentials relaxed some other structures of this formula and put them higher, and DFT didn't calculate them, so one may still be lower.", "DFT often gives a metal weak moments that the real one lacks, so this one's may not be real.", "In its magnetic order, a distortion strains the crystal by up to 0.2%, which is averaged out in the structure that is given."]}, "run_times": {"this_property": ["r²SCAN single point with band energies, 25 runs (16 atoms, 384 k-points, spin-polarised): from 49 s (bands at 96 k-points) to 2.0 min (bands at 407 k-points) on 16 vCPUs (AMD EPYC), summing to 37 min.", "BoltzTraP2, band interpolation and Boltzmann transport, 4 runs (16 atoms): from 5 s (16 bands, 96 irreducible k-points) to 16 s (18 bands, 1,816 irreducible k-points) on 4 vCPUs (AMD EPYC), summing to 34 s.", "BoltzTraP2, band interpolation and Boltzmann transport (16 atoms, 18 bands, 4,884 irreducible k-points): 1.8 min on 32 vCPUs (AMD EPYC).", "Together these used 11 vCPU-hours."]}}